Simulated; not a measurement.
{"formula": "CaTh(PO4)2", "space_group": "P-1", "property": "refractive index and optical absorption", "method": {"name": "r²SCAN by independent particles, moved to HSE06's gap, without excitons, local fields, phonons or spin–orbit coupling", "program": "dft", "known_error": "In our tests on 54 crystals with direct gaps over 1.2 eV, it missed the refractive index measured below the gap by 3% on average, while Abbe numbers were about a quarter too high, and absorption near the edge was often only half the measured."}, "notes": ["The onsets share the error of HSE06's gap. In our tests on 19 crystals other than halides to which it gave over 6 eV, HSE06 missed the measured gap, mostly an edge of absorption, by 0.65 eV on average, and was usually too narrow.", "Coordinates of k are in the reciprocal axes of the conventional cell.", "The remaining notes are on the crystal's structure and ground state.", "The gap in r²SCAN is typically 20 to 30% too narrow, by our tests."], "structure": {"cell": {"a": 6.39, "b": 6.667, "c": 6.939, "alpha": 88.6, "beta": 88.4, "gamma": 76.78}, "sites": [["Ca", "2i", 0.0848, 0.2137, 0.1506], ["Th", "2i", 0.3829, 0.2741, 0.6713], ["P", "2i", 0.12, 0.6978, 0.3388], ["P", "2i", 0.3919, 0.8014, 0.8305], ["O", "2i", 0.0047, 0.6126, 0.1777], ["O", "2i", 0.0556, 0.2392, 0.5035], ["O", "2i", 0.2066, 0.9863, 0.8761], ["O", "2i", 0.2292, 0.8706, 0.2724], ["O", "2i", 0.293, 0.6177, 0.7974], ["O", "2i", 0.3151, 0.5321, 0.4102], ["O", "2i", 0.4344, 0.2487, 0.0162], ["O", "2i", 0.4992, 0.127, 0.354]], "relaxed_in": "r²SCAN", "starting_structure": "a calculated one from the Alexandria database"}, "values": {"refractive_index_at_long_wavelengths": 1.76, "electronic_permittivity": 3.08, "refractive_index_at_589_nm": 1.77, "refractive_index_at_589_nm_by_polarisation": {"at 25° from c": 1.75, "at 29° from b": 1.77, "along a": 1.79}, "birefringence_at_long_wavelengths": 0.038, "birefringence_at_589_nm": 0.04, "abbe_number": 70, "onset_of_direct_absorption_at_1_per_μm_eV": 7.0, "onset_above_band_gap_eV": 0.03, "onset_of_direct_absorption_at_10_per_μm_eV": 7.3, "direct_absorption_at_589_nm_per_μm": 0, "efficiency_of_an_ideal_solar_cell_0.5_μm_thick_by_direct_absorption_percent": 0.0}, "measured": ["Measured on CaTh(PO4)2 (brabantite, P21/c): refractive index 1.78 (single crystal, at 589 nm).", "Measured on CaTh(PO4)2 (brabantite, P21): size of the birefringence 0.05 (at 589 nm, natural mineral)."], "ground_state": {"method": "r²SCAN", "program": "dft", "energy_above_hull_meV_per_atom": 0, "magnetic_order": "none"}, "notes_on_the_results": {"notes": ["Every transition is moved up by 1.62 eV, which makes the least direct gap 6.97 eV, as in HSE06. That is also its band gap.", "The transition across r²SCAN's least direct gap, at the zone-boundary point k = (0.5, 0, 0.5), is weak: its Kane energy 2|p|²/m is 0.18 eV, as a mean over polarisations. The first transition at that point whose mean Kane energy is 1 eV or more lies 2.87 eV higher.", "Some polarisation reaches 1 per μm at 6.97 eV, and at 7.07 eV all of them do, a spread of 0.09 eV. The first polarisation lies at 24° from c and the last at 9° from b, 79° apart.", "Up to 14 eV, the mean ε₂, smoothed by 0.1 eV, has peaks of 1.7 at 7.9 eV and 4.3 at 11.8 eV."]}, "run_times": {"this_property": ["HSE06 single point with band energies (24 atoms, 3×3×3 k-mesh, bands at 9 k-points): 31 s on 16 vCPUs (Intel Xeon).", "r²SCAN single point with independent-particle optics (24 atoms, 60 k-points, 180 bands, k·p interpolation between the k-points): 51 s on 16 vCPUs (Intel Xeon).", "r²SCAN single point with independent-particle optics (24 atoms, 60 k-points, 1 k-point for the optics, 77 empty bands): 17 s on 16 vCPUs (Intel Xeon).", "Together these used 26 vCPU-minutes."]}}